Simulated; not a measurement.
{"title": "Later ligand exchange, on hydroxylated monoclinic HfO₂(001), with 7.6 bridging OH per nm²: first SiH₃(NiPr₂) binds at O–H and loses NiPr₂ as HNiPr₂; and in this step the grafted group loses H as H₂ to another O–H", "sort": "later ligand exchange", "process": "Steps of this sort occur in a precursor's half-cycle of atomic layer deposition. These molecules and this surface are one of many combinations that were calculated for comparison, and need not be a working process.", "equation": "O–H* + O–SiH₃* → (O)₂SiH₂* + H₂", "notation": "A star marks what is bound to the surface. The atoms before a grafted atom count the surface's hydrogens that its ligands have taken, and it may be bonded to more. NiPr₂ is diisopropylamido.", "surface": "hydroxylated monoclinic HfO₂(001), with 7.6 bridging OH per nm², carrying the product of O–H* + SiH₃(NiPr₂) → O–SiH₃* + HNiPr₂. Its Si atom is bonded to one O of the face's own", "molecules": ["SiH₃(NiPr₂), (diisopropylamino)silane (DIPAS)", "H₂, hydrogen"], "series": [{"series": "on several surfaces: first SiH₃(NiPr₂) binds at X–H and loses NiPr₂ as HNiPr₂; and in this step the grafted group loses H as H₂ to another X–H", "what_changes": "the surface", "here": "hydroxylated monoclinic HfO₂(001), with 7.6 bridging OH per nm²"}], "method": {"slab": "The slab was cut from the bulk crystal, with 4 trilayers, of which the lowest is held. Water was split on it, at places that were sought with the learned potential PET-MAD and ranked in r²SCAN+rVV10. Its back has the same ending, which is held too. The cell has r²SCAN+rVV10's own lattice constants. For this record DFT relaxed all but the 36 held atoms of the slab's 123 (Hf₃₂SiH₁₈O₇₂), in a periodic cell of 10.18 by 10.37 Å at 90° (1.06 nm²) that is 27.5 Å high. Any DFT that went into making the slab beforehand, as for its lattice constants, was done in our DFT code, another plane-wave PAW code.", "dft": "Plane-wave PAW DFT in VASP 6.6.1, with a cutoff of 500 eV, the Γ point alone, Gaussian smearing of 0.01 eV and a dipole correction. Each gas is one molecule in a box, at the same cutoff. The PAW datasets are VASP's H_GW, Hf_sv_GW, O_GW_new and Si, whose projectors are applied in real space on slabs. Structures were converged on r²SCAN+rVV10's own forces, to 0.03 eV/Å unless a doubt says otherwise, by our optimiser, in which a learned potential only chooses the next point. Each energy is then a single point from a fresh start, with its total moment held at a whole number. Where a closed shell on a slab had orbitals that polarise easily, or a narrow gap, a start with opposed moments was tried too, and a triplet if that won, if the gap was narrow or, in r²SCAN+rVV10, if one atom had filled and empty levels close together. A molecule with a small gap was tried at other total moments. Other methods began from r²SCAN+rVV10's moments, and on a slab kept an open shell's total. The lowest state is given, and that search can miss a lower one. The values in HSE06-D3(BJ), rev-vdW-DF2 and RPBE are such single points on r²SCAN+rVV10's structures, and not those methods' own minima or saddles. RPBE has no dispersion term, so can put a state that dispersion binds, as it does a large adsorbed molecule, far too high. Short launches in RPBE start each run, seed its spins, and print the charges of r²SCAN+rVV10's orbitals, which they then hold still. Their energies and forces, of which VASP can warn, aren't used.", "search": "Paths were searched with the potential PET-MAD (PET-MAD-S 1.6, learned from r²SCAN without spin), with D3(BJ) added. From 30 choices of reacting atoms it relaxed 210 poses with the bonds half made, tried to climb from 32 of them to saddles, and drove the bonds from 20 other starts, and found 45 paths, repeats included. The choices were of these sorts: at an OH bonded to two Hf, with that group's own hydrogen; at an OH bonded to two Hf, with the proton of a neighbour, an OH bonded to two Hf; at an O atom bonded to two Hf, with the proton of a neighbour, an OH bonded to two Hf; at an O atom bonded to three Hf, with the proton of a neighbour, an OH bonded to two Hf. A second learned potential made 156 further searches for saddles. 5 of the lowest paths were then tried in DFT. The record gives one that runs downhill from the gas if there is one, and otherwise the lowest, preferring those without side reactions. Each saddle has a negative curvature in DFT, and was followed down on both sides. A lower path, or another reaction altogether, may exist.", "zero_point_terms": "They are harmonic, from the vibrations of 9 atoms at and around the reacting bonds, with all the others held. Each is for r²SCAN+rVV10's own states, and needn't suit a method whose value is between others. DFT's are from central differences of 0.03 Å, which soften the turning of an X–H, so that a free H₂'s or HF's reads up to about 200i cm⁻¹. "}, "known_errors": ["This sort of step missed our check against measurements. Against 4 measured apparent activation energies, of silanes with silica's OH and of water with Al–CH₃, with zero-point terms added, r²SCAN+rVV10 was off by 0.27 eV on average (31% of their mean size), and too low in 2. On the same structures the error was 0.26 eV (30%) in HSE06-D3(BJ), 0.28 eV (33%) in rev-vdW-DF2, 0.48 eV (56%) in RPBE. Of 5 differences over 0.3 eV between those cases, r²SCAN+rVV10 had the right sign in 3, and was off by 0.45 eV (55%) on average. One reference was measured in supercritical CO₂, and one is our slope through two measured rates. No barrier of a metal precursor, or on a nitride, was checked. As a rough test of energies, one molecule's ligand exchanges in r²SCAN+rVV10 released this share of a whole cycle's measured heat, which includes the film's condensation: 72% for Al₂O₃. These checks, and any counts of repeated searches, are from calculations in our DFT code, another code. On our DFT code's structures for 81 cases, VASP's barriers and energies differed from that code's by a mean 0.016 eV in r²SCAN+rVV10 (1.4% of their mean size), by 0.009 eV or less in HSE06-D3(BJ) and RPBE (under 1%), and by 0.031 eV in rev-vdW-DF2 (3%). In the 38 quickest of 64 cases that were repeated whole, r²SCAN+rVV10's values differed by a median 0.013 eV (1%). But three of those searches ended with another path or site, and had values up to fourfold, or 1.5 eV, apart.", "In 97 random steps of this kind, searched with one potential, a second search with twice the tries found a path more than 0.1 eV lower, or one with no barrier, in 16, where barriers averaged 0.9 eV. Three slower ones hadn't ended, and neither search can find a mechanism that wasn't among its routes.", "In our DFT code, a finer k-mesh moved barriers and reaction energies by under 0.01 eV on average (under 1%), and by 0.17 eV at most.", "Energies are electronic ones, extrapolated to no smearing, with no zero-point, thermal or entropy terms and no spin–orbit coupling. They hold for this slab and coverage, and the slab's size wasn't varied for this case."], "doubts": ["Some of these results are doubtful; see the notes after them."], "reacting_bonds": {"site_and_mechanism": "at an OH bonded to two Hf, with that group's own hydrogen", "bonds_to_form": ["H111–H123", "Si120–O102"], "bonds_to_break": ["O102–H111", "Si120–H123"]}, "outcome": "Two saddles were found on the path.", "values": [{"quantity": "barrier", "definition": "The energy of saddle 1 less that of the surface before the step. It's the path's largest rise from a minimum to a later saddle. The path itself starts 0.10 eV above the latter, and no barrier between those two was calculated.", "eV": {"r²SCAN+rVV10": 0.82, "HSE06-D3(BJ)": 0.85, "rev-vdW-DF2": 0.81, "RPBE": 0.88}, "agreement": "The slab's 3 methods with dispersion span 0.04 eV, or 5% of r²SCAN+rVV10's value.", "zero_point_term_to_add_eV": {"r²SCAN+rVV10": -0.09}}, {"quantity": "reverse barrier", "definition": "The energy of saddle 1 less that of the path's end. It's the largest such rise on the way back from the path's end.", "eV": {"r²SCAN+rVV10": 0.74, "HSE06-D3(BJ)": 0.83, "rev-vdW-DF2": 0.69, "RPBE": 0.71}, "agreement": "The slab's 3 methods with dispersion span 0.14 eV, or 19% of r²SCAN+rVV10's value.", "zero_point_term_to_add_eV": {"r²SCAN+rVV10": 0.02}}, {"quantity": "reaction energy", "definition": "The energy of the products apart less that of the surface before the step. It's negative where the step releases energy. The surface after was relaxed from this path's end, and may not be in its lowest form.", "eV": {"r²SCAN+rVV10": 0.1, "HSE06-D3(BJ)": 0.03, "rev-vdW-DF2": 0.09, "RPBE": -0.08}, "agreement": "The slab's 3 methods with dispersion agree on the sign, and span 0.07 eV. RPBE, without dispersion, has the opposite sign to r²SCAN+rVV10.", "zero_point_term_to_add_eV": {"r²SCAN+rVV10": -0.21}}, {"quantity": "reaction energy to the lowest product found", "definition": "The same equation's energy, to the lowest product of a separate search over sites and conformers, which a learned potential proposed and DFT relaxed. No path to that product was calculated. This case's series take this value. Its route or site, before it relaxed: with the Si set on three O of the face's, in a search over the places beside its anchor. In it O103 is bonded to Si120, Hf93 and Hf98; Si120 is bonded to H122, H123, O103, O108 and O113.", "eV": {"r²SCAN+rVV10": -0.68, "HSE06-D3(BJ)": -0.68, "rev-vdW-DF2": -0.63, "RPBE": -0.6}, "agreement": "The slab's 3 methods with dispersion agree on the sign, and span 0.05 eV, or 7% of r²SCAN+rVV10's value. RPBE, without dispersion, has the same sign as r²SCAN+rVV10."}, {"quantity": "reaction energy before anything leaves", "definition": "The energy of the path's end less that of the surface before the step.", "eV": {"r²SCAN+rVV10": 0.08, "HSE06-D3(BJ)": 0.02, "rev-vdW-DF2": 0.12, "RPBE": 0.18}, "agreement": "The slab's 3 methods with dispersion agree on the sign, and span 0.10 eV. RPBE, without dispersion, has the same sign as r²SCAN+rVV10.", "zero_point_term_to_add_eV": {"r²SCAN+rVV10": -0.11}}, {"quantity": "desorption energy of what leaves", "definition": "The energy of the products apart less that of the path's end. It includes the surface's relaxation afterwards, and no barrier to it was searched for.", "eV": {"r²SCAN+rVV10": 0.02, "HSE06-D3(BJ)": 0.01, "rev-vdW-DF2": -0.03, "RPBE": -0.25}, "agreement": "The slab's 3 methods with dispersion lie on both sides of zero, and span 0.05 eV.", "zero_point_term_to_add_eV": {"r²SCAN+rVV10": -0.11}}], "rate_constants": {"about": "log₁₀ of rates in s⁻¹ over one saddle at one site, by harmonic transition-state theory. Each takes its method's energies, and r²SCAN+rVV10's quantum vibrations of the atoms that the zero-point terms cover, with those under 50 cm⁻¹ raised to that. The spread is that of the methods with dispersion. It isn't the whole error, since tunnelling, other paths, anharmonic motion and the other atoms' entropy are left out. None is given where a barrier is too low for the theory, or from a molecule that the method binds by under 3kT. They haven't been checked against measurements, and aren't rates of growth or etching.", "tables": [{"of": "From the surface before the step over saddle 1. ", "rates": [{"celsius": 100, "log10_per_second": {"r²SCAN+rVV10": 2.0, "HSE06-D3(BJ)": 1.5, "rev-vdW-DF2": 2.1, "RPBE": 1.1}, "spread_in_decades": 0.6}, {"celsius": 200, "log10_per_second": {"r²SCAN+rVV10": 4.0, "HSE06-D3(BJ)": 3.6, "rev-vdW-DF2": 4.2, "RPBE": 3.3}, "spread_in_decades": 0.6}, {"celsius": 300, "log10_per_second": {"r²SCAN+rVV10": 5.4, "HSE06-D3(BJ)": 5.0, "rev-vdW-DF2": 5.5, "RPBE": 4.8}, "spread_in_decades": 0.5}, {"celsius": 400, "log10_per_second": {"r²SCAN+rVV10": 6.3, "HSE06-D3(BJ)": 6.0, "rev-vdW-DF2": 6.4, "RPBE": 5.8}, "spread_in_decades": 0.4}]}]}, "notes": ["HSE06-D3(BJ)'s exact exchange is on VASP's coarser grid (PRECFOCK = Fast). "], "states": {"about": "All of these are r²SCAN+rVV10's, unless a key names another method. An atom's number is its place in the cell, and a bonded neighbour is any atom within about 1.3 times the sum of the covalent radii, which at a saddle can be a mere contact. Energies count from the surface before the step, with any arriving gas far away. An imaginary wavenumber is from DFT's curvature along a direction that the optimiser's model gave, so its size is roughly a lower limit. Stiff vibrations are the harmonic ones above 1300 cm⁻¹, of the atoms around the reacting bonds alone. A slab's gap and edges are those of the whole thin slab at its k-points, surface states and underside included, so they aren't the material's own. Where a molecule has no bound empty level, its LUMO is a state of its box. The dipole is the whole cell's, and is positive where its positive end is on top. Bader's charges are from VASP's smooth valence density, in basins that critic2 found, and in tests lay up to 0.23 e from those of our DFT code (about 6% of Si's, and 10% of H's). ", "in_order": [{"state": "the surface before the step", "is": "a minimum", "energy_eV": 0.0, "lengths_Å": {"H111–H123": 3.06, "Si120–O102": 3.12, "O102–H111": 0.98, "Si120–H123": 1.49}, "stiff_vibrations_per_cm": [2141, 2192, 2239, 3430], "bonded_neighbours_Å": {"O102": "H111 0.98, Hf97 2.15, Hf94 2.17", "H111": "O102 0.98", "Si120": "H122 1.48, H123 1.49, H121 1.49, O113 1.64", "H123": "Si120 1.49"}, "bader_charges_e": {"O102": -1.35, "H111": 0.67, "Si120": 2.78, "H123": -0.66}, "gap_eV": {"r²SCAN+rVV10": 4.8, "HSE06-D3(BJ)": 5.93}, "band_edges_from_the_vacuum_eV": {"r²SCAN+rVV10": {"highest_filled": -7.21, "lowest_empty": -2.42}, "HSE06-D3(BJ)": {"highest_filled": -7.95, "lowest_empty": -2.02}}, "dipole_e_Å": -0.07}, {"state": "the path's start", "is": "a minimum", "energy_eV": 0.1, "lengths_Å": {"H111–H123": 3.04, "Si120–O102": 3.41, "O102–H111": 0.98, "Si120–H123": 1.51}, "other_bonds_since_the_reactants": "Hf100–H121 and O105–Si120 formed"}, {"state": "saddle 1", "is": "a saddle", "energy_eV": 0.82, "lengths_Å": {"H111–H123": 0.91, "Si120–O102": 3.1, "O102–H111": 1.38, "Si120–H123": 1.8}, "angles_deg": {"O102–H111–H123": 172, "Si120–H123–H111": 103, "H111–O102–Si120": 38, "H123–Si120–O102": 47}, "imaginary_wavenumber_per_cm": 775, "stiff_vibrations_per_cm": [1406, 1962, 2182, 2264], "bonded_neighbours_Å": {"O102": "Hf94 2.04, Hf97 2.06", "H111": "H123 0.91", "Si120": "H122 1.47, H121 1.53, H123 1.80, O113 1.65, O105 1.74", "H123": "H111 0.91, Si120 1.80"}, "bader_charges_e": {"O102": -1.24, "H111": 0.37, "Si120": 2.91, "H123": -0.44}, "gap_eV": {"r²SCAN+rVV10": 4.57, "HSE06-D3(BJ)": 5.56}, "dipole_e_Å": -0.02, "other_bonds_since_the_reactants": "O105–Si120 formed"}, {"state": "intermediate 1", "is": "a minimum", "energy_eV": 0.05, "lengths_Å": {"H111–H123": 0.75, "Si120–O102": 3.42, "O102–H111": 2.49, "Si120–H123": 3.96}, "other_bonds_since_the_reactants": "O105–Si120 formed"}, {"state": "saddle 2", "is": "a saddle", "energy_eV": 0.62, "lengths_Å": {"H111–H123": 0.75, "Si120–O102": 2.35, "O102–H111": 2.63, "Si120–H123": 3.84}, "angles_deg": {"O102–H111–H123": 112, "Si120–H123–H111": 84, "H111–O102–Si120": 100, "H123–Si120–O102": 51}, "imaginary_wavenumber_per_cm": 262, "stiff_vibrations_per_cm": [2075, 2225, 4228], "bonded_neighbours_Å": {"O102": "Hf94 2.02, Hf97 2.07", "H111": "H123 0.75", "Si120": "H122 1.48, H121 1.50, O113 1.64, O105 1.72", "H123": "H111 0.75"}, "bader_charges_e": {"O102": -1.31, "H111": 0.06, "Si120": 2.92, "H123": -0.05}, "gap_eV": {"r²SCAN+rVV10": 4.68, "HSE06-D3(BJ)": 5.78}, "dipole_e_Å": 0.0, "other_bonds_since_the_reactants": "O105–Si120 formed"}, {"state": "the path's end", "is": "a minimum", "energy_eV": 0.08, "lengths_Å": {"H111–H123": 0.76, "Si120–O102": 1.72, "O102–H111": 2.61, "Si120–H123": 3.49}, "stiff_vibrations_per_cm": [1626, 2224, 4205], "bonded_neighbours_Å": {"O102": "Si120 1.72, Hf94 2.12, Hf97 2.26", "H111": "H123 0.76", "Si120": "H122 1.48, H121 1.62, O102 1.72, O113 1.72, O105 1.76", "H123": "H111 0.76"}, "bader_charges_e": {"O102": -1.48, "H111": 0.03, "Si120": 3.02, "H123": -0.01}, "gap_eV": {"r²SCAN+rVV10": 4.57, "HSE06-D3(BJ)": 5.55}, "dipole_e_Å": 0.01, "other_bonds_since_the_reactants": "Hf100–H121 and O105–Si120 formed"}, {"state": "the surface after the step", "is": "a minimum", "lengths_Å": {"Si120–O102": 1.73}, "stiff_vibrations_per_cm": [1621, 2228], "bonded_neighbours_Å": {"O102": "Si120 1.73, Hf94 2.17, Hf97 2.25", "Si120": "H122 1.48, H121 1.62, O102 1.73, O113 1.73, O105 1.76"}, "bader_charges_e": {"O102": -1.49, "Si120": 3.01}, "gap_eV": {"r²SCAN+rVV10": 4.57, "HSE06-D3(BJ)": 5.55}, "band_edges_from_the_vacuum_eV": {"r²SCAN+rVV10": {"highest_filled": -6.9, "lowest_empty": -2.32}, "HSE06-D3(BJ)": {"highest_filled": -7.47, "lowest_empty": -1.92}}, "dipole_e_Å": -0.04, "other_bonds_since_the_reactants": "Hf100–H121 and O105–Si120 formed"}, {"state": "the leaving gas", "is": "a molecule of H₂", "lengths_Å": {"H111–H123": 0.74}, "stiff_vibrations_per_cm": [4382], "bonded_neighbours_Å": {"H111": "H123 0.74", "H123": "H111 0.74"}, "bader_charges_e": {"H111": 0.0, "H123": 0.0}, "homo_lumo_gap_eV": {"r²SCAN+rVV10": 10.86, "HSE06-D3(BJ)": 11.46}}]}, "structures": {"about": "Positions in Å of the reacting groups and the atoms that hold them, with the vacuum along +z. The slab is periodic in its plane, so two bonded atoms may be printed a cell apart. The minima and saddles are r²SCAN+rVV10's.", "the path's start": "Hf94 1.68 7.94 15.52; Hf97 -1.34 10.55 15.79; O102 0.51 9.60 16.26; O105 -2.77 6.59 16.76; H111 1.11 10.17 16.78; O113 -2.12 8.88 16.90; Si120 -1.68 7.60 17.93; H121 -0.72 6.35 17.68; H122 -2.57 7.33 19.08; H123 -0.52 8.32 18.56", "saddle 1": "Hf94 1.62 8.02 15.56; Hf97 -1.26 10.53 15.78; O102 0.36 9.41 16.37; O105 -2.71 6.58 16.83; H111 0.02 8.95 17.63; O113 -2.17 8.91 16.94; Si120 -1.70 7.60 17.82; H121 -0.54 6.62 17.65; H122 -2.22 7.53 19.19; H123 -0.32 8.61 18.40", "saddle 2": "Hf94 1.57 8.03 15.60; Hf97 -1.26 10.55 15.82; O102 0.15 9.18 16.45; O105 -2.42 6.69 16.85; H111 0.20 11.30 18.01; O113 -2.29 9.06 16.99; Si120 -1.39 7.84 17.62; H121 -0.16 6.97 17.54; H122 -1.55 8.00 19.08; H123 -0.49 11.53 18.21", "the path's end": "Hf94 1.60 7.94 15.55; Hf97 -1.35 10.58 15.84; O102 -0.04 8.87 16.52; O105 -2.38 6.83 16.76; H111 0.17 11.09 17.87; O113 -2.37 9.15 17.01; Si120 -1.20 7.95 17.41; H121 -0.26 6.64 17.41; H122 -1.15 8.11 18.88; H123 -0.52 11.31 18.10"}, "notes_on_the_results": {"doubts": ["The step draws O105 and O102, which are to hold Si120, from 4.6 to 3.1 Å apart. Its energies include any strain of that, and may be far lower at a closer pair."]}, "run_times": ["search for the lowest product with the learned potential PET-MAD and D3(BJ), 2 runs (123 to 145 atoms): 355 to 783 s each on 16 vCPUs (AMD EPYC, Intel Xeon).", "first guesses at the step's saddles with the learned potential PET-MAD and D3(BJ), 2 runs (123 to 145 atoms): 617 to 659 s each on 16 vCPUs (AMD EPYC).", "relaxations with a learned potential, and not DFT, 2 runs (121 to 123 atoms): 8 to 40 s each on one shared H100.", "checks of the proposed structures with the learned potential PET-MAD and D3(BJ), 3 runs (123 to 145 atoms): 42 to 284 s each on 8 vCPUs (AMD EPYC).", "r²SCAN+rVV10 relaxation in VASP, with the learned potential PET-MAD choosing the steps, 11 runs (120 to 123 atoms): 391 to 866 s each on 32 vCPUs (AMD EPYC, Intel Xeon).", "r²SCAN+rVV10 single point in VASP, after a rough start in RPBE, 16 runs (120 to 123 atoms): 276 to 793 s each on 32 vCPUs (AMD EPYC, Intel Xeon).", "r²SCAN+rVV10 relaxation of a molecule in VASP, with the learned potential PET-MAD choosing the steps, 2 runs (2 to 25 atoms): 75 to 618 s each on 8 vCPUs (AMD EPYC, Intel Xeon).", "r²SCAN+rVV10 single point of a molecule in VASP, after a rough start in RPBE, 2 runs (2 to 25 atoms): 107 to 354 s each on 8 vCPUs (AMD EPYC).", "relaxations with the learned potential PET-MAD and D3(BJ), 2 runs (121 to 123 atoms): 48 to 210 s each on 16 vCPUs (AMD EPYC, Intel Xeon).", "search for the step's paths with the learned potential PET-MAD and D3(BJ) (123 atoms): 3,479 s on 16 vCPUs (Intel Xeon).", "searches for saddles and their ends with a learned potential, and not DFT, 3 runs (123 atoms): 16 to 313 s each on one shared H100.", "turning groups about their bonds, with no energies: 2 s on 4 vCPUs (Intel Xeon).", "r²SCAN+rVV10 search for saddles and their ends in VASP, with the learned potential PET-MAD choosing the steps (123 atoms): 7,970 s on 32 vCPUs (Intel Xeon).", "rev-vdW-DF2 single point in VASP, after a rough start in RPBE, 6 runs (121 to 123 atoms): 197 to 465 s each on 16 vCPUs (AMD EPYC, Intel Xeon).", "RPBE single point in VASP, after a rough start in RPBE, 6 runs (121 to 123 atoms): 152 to 453 s each on 16 vCPUs (AMD EPYC).", "HSE06-D3(BJ) single point in VASP, after a rough start in RPBE, 6 runs (121 to 123 atoms): 830 to 1,443 s each on 32 vCPUs (AMD EPYC, Intel Xeon).", "rev-vdW-DF2 single point of a molecule in VASP, after a rough start in RPBE (2 atoms): 33 s on 8 vCPUs (Intel Xeon).", "RPBE single point of a molecule in VASP, after a rough start in RPBE (2 atoms): 16 s on 8 vCPUs (Intel Xeon).", "HSE06-D3(BJ) single point of a molecule in VASP, after a rough start in RPBE (2 atoms): 20 s on 8 vCPUs (Intel Xeon).", "r²SCAN+rVV10 force constants by finite differences in VASP, 5 runs (121 to 123 atoms): 4,754 to 7,107 s each on 32 vCPUs (AMD EPYC).", "r²SCAN+rVV10 force constants by finite differences in VASP (2 atoms): 224 s on 8 vCPUs (Intel Xeon)."]}